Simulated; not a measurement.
{"formula": "Ga4SnSe7", "space_group": "Pmn2_1", "property": "electric field gradients and quadrupole couplings", "method": {"name": "r²SCAN+rVV10", "program": "dft", "known_error": "In our tests on 74 crystals, 83 quadrupole couplings of various elements lay typically 10% from the measured ones, and within 25% four times in five, though small ones can be far off."}, "notes": ["The gradients are for atoms at rest. Vzz is the tensor's principal value of largest size. A coupling is the size of eQVzz/h, for the isotope's tabulated quadrupole moment Q (Stone, IAEA, INDC(NDS)-0833, 2021). A site's number counts its element's sites in the structure's order.", "Spin–orbit coupling is left out, which can move the gradients at and beside Sn. In our tests it moved some heavy elements' by next to nothing, and Bi's in Bi₂Se₃ by over half.", "The remaining notes are on the crystal's structure and ground state.", "The gap in r²SCAN+rVV10 is typically 20 to 30% too narrow, by our tests."], "caution": "The crystal's structure or ground state is in some doubt; see the notes after the results.", "structure": {"cell": {"a": 15.336, "b": 6.596, "c": 6.26}, "sites": [["Ga", "4b", 0.124, 0.1588, 0], ["Ga", "4b", 0.2466, 0.6786, 0.0064], ["Sn", "2a", 0, 0.4751, 0.5456], ["Se", "2a", 0, 0.3656, 0.1011], ["Se", "4b", 0.1167, 0.8246, 0.1281], ["Se", "4b", 0.1175, 0.1631, 0.6095], ["Se", "4b", 0.2411, 0.676, 0.614]], "relaxed_in": "r²SCAN+rVV10", "starting_structure": "a calculated one from the Alexandria database"}, "values": {"sites": {"Ga1": {"Vzz_1e21_V_per_m2": -4.43, "asymmetry": 0.04, "Vzz_axis": "towards a neighbouring Se", "isotope": "69Ga", "quadrupole_coupling_size_MHz": 18.3, "highest_NQR_line_MHz": 9.15}, "Ga2": {"Vzz_1e21_V_per_m2": -5.23, "asymmetry": 0.4, "Vzz_axis": "towards a neighbouring Se", "isotope": "69Ga", "quadrupole_coupling_size_MHz": 21.6, "highest_NQR_line_MHz": 11.1}, "Sn": {"Vzz_1e21_V_per_m2": -14.4, "asymmetry": 0.69}, "Se1": {"Vzz_1e21_V_per_m2": -19.6, "asymmetry": 0.2}, "Se2": {"Vzz_1e21_V_per_m2": -32.6, "asymmetry": 0.42}, "Se3": {"Vzz_1e21_V_per_m2": -13.5, "asymmetry": 0.47}, "Se4": {"Vzz_1e21_V_per_m2": -16.7, "asymmetry": 0.01}}}, "ground_state": {"method": "r²SCAN+rVV10", "program": "dft", "energy_above_hull_meV_per_atom": 19, "magnetic_order": "none"}, "notes_on_the_results": {"notes": ["By Löwdin's projections, Ga1's p orbital along the axis of Vzz holds 0.60 electrons, and the two across it 0.56 each on average; Ga2's p orbital along the axis of Vzz holds 0.61 electrons, and the two across it 0.56 each on average. These counts move charge from anions to cations, so they compare only between sites with like neighbours, and to about 0.03 electron. In our tests an imbalance of under 0.2 electron followed the gradient poorly.", "The remaining notes are on the crystal's structure and ground state.", "The crystal lies 19 meV per atom above another structure of this formula, a measured one (COD 4001921) in space group Pc."]}, "run_times": {"this_property": ["r²SCAN+rVV10 single point with electric field gradients (24 atoms, 60 k-points): 27 s on 16 vCPUs (AMD EPYC).", "r²SCAN+rVV10 single point (24 atoms, 60 k-points): 39 s on 16 vCPUs (AMD EPYC).", "Together these used 18 vCPU-minutes."]}}